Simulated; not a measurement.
{"formula": "AgTiF5", "space_group": "Immm", "property": "spin–orbit splittings at the band edges", "method": {"name": "r²SCAN with spin–orbit coupling", "program": "dft", "known_error": "In our tests on 11 semiconductors with no atom heavier than tellurium, r²SCAN's split-off energies were typically 5% under the measured ones (in Carrier and Wei, arXiv:cond-mat/0403409), while its gaps are usually too narrow, and its spin splittings have had only one test against measurement (Sakano et al., arXiv:1205.3005)."}, "notes": ["The bands, and so the gap, were made self-consistent with spin–orbit coupling, with no atom moved.", "The crystal has an inversion, which with time reversal keeps every level twofold, so no band's spins are split.", "Coordinates of k are in the reciprocal axes of the conventional cell.", "The remaining notes are on the crystal's structure and ground state.", "r²SCAN puts Cu's and Ag's filled d levels too high, so such a compound's gap is typically 1 to 2 eV too narrow, and can close."], "structure": {"cell": {"a": 3.897, "b": 6.775, "c": 8.36}, "sites": [["Ag", "2a", 0, 0, 0], ["Ti", "2c", 0.5, 0.5, 0], ["F", "2d", 0.5, 0, 0.5], ["F", "4h", 0, 0.274, 0.5], ["F", "4i", 0, 0, 0.281]], "relaxed_in": "r²SCAN", "starting_structure": "a calculated one from the Alexandria database"}, "values": {"r²SCAN_gap_without_the_coupling_eV": 1.87, "r²SCAN_gap_with_the_coupling_eV": 1.81, "valence_top_at": "zone-boundary point k = (0.5, 0, 0.5)", "conduction_bottom_at": "zone-boundary point k = (0, 0.5, 0.5)", "valence_spin_splitting_meV": 0, "valence_spin_splitting_coefficient_α_eV_Å": 0, "conduction_spin_splitting_meV": 0, "conduction_spin_splitting_coefficient_α_eV_Å": 0}, "ground_state": {"method": "r²SCAN", "program": "dft", "energy_above_hull_meV_per_atom": 5, "magnetic_order": "none"}, "notes_on_the_results": {"notes": ["Without the coupling, neither edge is a threefold level that lies clear of the other bands, so no split-off energy is given."]}, "run_times": {"this_property": ["r²SCAN+SOC single point with band energies (7 atoms, 96 k-points, with a search for the band edges over many further k-points): 6 s on 16 vCPUs (AMD EPYC)."]}}